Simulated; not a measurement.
{"formula": "HfP2", "space_group": "Pnma", "property": "Raman spectrum", "method": {"name": "harmonic modes at Γ, from force constants by perturbation theory in r²SCAN", "program": "The DFT code, with our own scripts for the modes and their symmetries", "known_error": "In our tests on 8 metals, half of 23 measured Raman lines were met within 2.1%, but three were 13 to 15% off."}, "notes": ["Only a few kinds of bond are examined in naming a mode's motion, so it may also stretch others.", "The lines' areas aren't calculated.", "The k-points can move a metal's low modes far: in our tests a denser mesh raised one by half in one metal, and made a large imaginary one real in another.", "The values leave out spin–orbit coupling.", "The remaining notes are on the crystal's structure and ground state.", "A real form can lie above another if it is made at high pressure or temperature. DFT can also misrank two forms, as r²SCAN puts rutile above anatase, and hcp Co above bcc."], "caution": "Some of these results are doubtful; see the notes after them.", "structure": {"cell": {"a": 6.474, "b": 3.506, "c": 8.672}, "sites": [["Hf", "4c", 0.2207, 0.25, 0.1634], ["P", "4c", 0.0932, 0.25, 0.8558], ["P", "4c", 0.1088, 0.25, 0.4607]], "relaxed_in": "r²SCAN", "starting_structure": "a calculated one from the Materials Project"}, "values": {"lines_allowed_by_symmetry": 18, "strongest_line_cm-1": null, "strongest_line_percent_of_area": null, "strongest_line_efficiency_1e-9_per_cm_per_sr": null, "total_efficiency_1e-9_per_cm_per_sr": null, "lines": [{"frequency_cm-1": 82, "symmetry": "B1g", "kinetic_energy_and_motion": "Hf 89%"}, {"frequency_cm-1": 93, "symmetry": "Ag", "kinetic_energy_and_motion": "Hf 90%"}, {"frequency_cm-1": 111, "symmetry": "B3g", "kinetic_energy_and_motion": "Hf 97%"}, {"frequency_cm-1": 123, "symmetry": "Ag", "kinetic_energy_and_motion": "Hf 93%"}, {"frequency_cm-1": 145, "symmetry": "B2g", "kinetic_energy_and_motion": "Hf 98%"}, {"frequency_cm-1": 156, "symmetry": "B2g", "kinetic_energy_and_motion": "Hf 98%"}, {"frequency_cm-1": 259, "symmetry": "B3g", "kinetic_energy_and_motion": "P 99%; stretches P–P"}, {"frequency_cm-1": 270, "symmetry": "B1g", "kinetic_energy_and_motion": "P 99%; stretches P–P"}, {"frequency_cm-1": 272, "symmetry": "Ag", "kinetic_energy_and_motion": "P 96%; stretches P–P"}, {"frequency_cm-1": 277, "symmetry": "B2g", "kinetic_energy_and_motion": "P 99%"}, {"frequency_cm-1": 282, "symmetry": "Ag", "kinetic_energy_and_motion": "P 93%"}, {"frequency_cm-1": 285, "symmetry": "B1g", "kinetic_energy_and_motion": "P 90%; stretches P–P"}, {"frequency_cm-1": 299, "symmetry": "B3g", "kinetic_energy_and_motion": "P 98%; stretches P–P"}, {"frequency_cm-1": 313, "symmetry": "B2g", "kinetic_energy_and_motion": "P 99%"}, {"frequency_cm-1": 342, "symmetry": "Ag", "kinetic_energy_and_motion": "P 98%; stretches P–P"}, {"frequency_cm-1": 345, "symmetry": "B2g", "kinetic_energy_and_motion": "P 99%; stretches P–P"}, {"frequency_cm-1": 398, "symmetry": "B2g", "kinetic_energy_and_motion": "P 100%; stretches P–P"}, {"frequency_cm-1": 409, "symmetry": "Ag", "kinetic_energy_and_motion": "P 96%; stretches P–P"}], "optical_modes_by_where_symmetry_allows_them": {"Raman": "6Ag + 3B1g + 6B2g + 3B3g", "infrared": "5B1u + 2B2u + 5B3u", "neither Raman nor infrared": "3Au"}}, "ground_state": {"method": "r²SCAN", "program": "dft", "energy_above_hull_meV_per_atom": 6, "magnetic_order": "none"}, "notes_on_the_results": {"notes": ["In r²SCAN the crystal has no gap, so any laser would be in resonance.", "A separate calculation of its harmonic spectrum, by frozen waves, found no imaginary mode at its own wavevectors.", "The remaining notes are on the crystal's structure and ground state.", "The crystal lies 6 meV per atom above another structure of this formula, one from Alexandria in space group I4/mcm."]}, "run_times": {"this_property": ["r²SCAN DFPT Γ-point phonons with their ground state (12 atoms, 420 k-points): 13 min on 16 vCPUs (AMD EPYC)."]}}